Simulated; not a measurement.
{"title": "A matched pair for the selective deposition of HfO₂: HfI₄, with no inhibitor, on W(110) and on SiO₂", "precursor": "HfI₄ [hafnium tetraiodide]", "series": ["Selective deposition: HfI₄ [hafnium tetraiodide], with no inhibitor, on two surfaces. The first is each member in turn, and the second is amorphous SiO₂ with 4.1 OH per nm²", "Selective deposition: each precursor, with no inhibitor, on two surfaces. The first is bare W(110), and the second is amorphous SiO₂ with 4.1 OH per nm²"], "method": "Plane-wave PAW DFT, on periodic slabs. Learned potentials quenched any glass and proposed the poses and paths, and r²SCAN+rVV10 refined the lowest, so it gives the structures, bond lengths and charges. The other functionals' energies are single points on those structures, with hybrids only where the slab has a gap. A lower pose or path may exist, and only a few sorts of first reaction were searched.", "known_errors": "Such calculations failed our test of whether they predict a measured selectivity. A kinetic rule, which we fixed beforehand, turned their energies into a call of growth on one surface, on the other, or with no selectivity. It was right for 22 of 50 published cases (44%), where always saying “no selectivity” is right for 25. Of the 25 selective cases it got 6 and had 3 backwards, and it called 9 of the other 25 selective. Where all the functionals agreed it was right for 19 of 38. On 24 further cases it got 11, as does that same guess. This tests the slabs, the energies and that rule together, and says nothing of any one energy's accuracy. The simpler comparisons of rates that are given here weren't tested themselves, and neither they nor the methods' agreement should be read as a forecast of whether or where a film grows. Each surface is one small, ideal patch, which is taken to stay as it is. A rate is that of the most reactive site that was found, however scarce, so a face with few such sites can seem as reactive as one with many. Steps, grain boundaries, dirt, later reactions, the precursor's decomposition in the gas and the growth of nuclei are left out, so a ratio of first steps' rates isn't a film's selectivity. This method's transition states missed our check against measurements: r²SCAN+rVV10 put 18 of 19, mostly of small molecules on silicon and metals, lower against the gas than experiments do, and was off by 0.38 eV on average (76% of their mean size, or 3.7 decades in a rate at 250 °C), and rev-vdW-DF2 by 0.30 eV (59%). A second check judged r²SCAN+rVV10's mean errors by pass marks that we fixed beforehand. Its measurements are mostly of small molecules, and its desorptions mostly of weakly bound ones, near 200 K. The 55 free-energy barriers to desorption from metals were 22% off, mostly too high, which passes, but is no better than guessing one value for all (rev-vdW-DF2 was 30% off, mostly too low, and misses). Without Au and Ag r²SCAN+rVV10's error is 32%, which would miss. The 31 on bare oxides and graphite were 18% off, which passes (rev-vdW-DF2 was 29% off, and misses). The 20 prefactors of desorption were 1.5 decades off, mostly too high, which only just passes, but is no better than guessing one value for all. The 16 free-energy barriers to a first reaction on metals were 26% off, mostly too low, which misses (rev-vdW-DF2 was 26% off, mostly too low, and misses). The 14 free-energy barriers to a layer's decomposition on metals were 51% off, mostly too high, which misses, and is no better than guessing one value for all (rev-vdW-DF2 was 50% off, and misses). The worst was four times too high, in a perfect layer that left its fragments no free site, and 3 more layers gave no value. The 10 chances that a precursor reacts at a collision were 4.2 decades off, too high in 8, which misses, and is no better than guessing one value for all (rev-vdW-DF2 was 4.0 decades off, too high in 8, and misses). About half of those references are our estimates from the dose that saturates a face, whereas the calculation is for its best site. The 12 chances that H₂ or CH₄ reacts at a collision with a metal were 1.6 decades off, too high in 12, which passes (rev-vdW-DF2 was 1.0 decades off, too high in 10, and passes). The 43 full layers' densities were 27% off, which misses. On metals the outcome was right for 42 of 43 molecules that react on heating, and 18 of 27 that leave whole, which misses. Another 5 of its slowest cases hadn't ended. No rate was checked for a precursor of Mo, Ru or Hf, on a native oxide, or for any precursor on a layer. The SiO₂ slab isn't in its lowest form. The values here count from the slab as it was prepared, unless they say otherwise.", "definitions": "Energies are electronic ones, in eV, with no zero-point term. A binding energy, a top and a reaction energy count from the surface and the molecule apart, and are negative where they lie lower. A reaction's top is its highest saddle, or what stands in for one, and its products may lie higher still. Its barrier is that top above the whole molecule's bound state, as it's given. No barrier was searched between that state and the gas or a path's start, so the desorption barrier is taken as the binding's size. A reaction's values are those of the site where its path was followed, and its product may lie lower at another. A table of the fastest reaction's rates takes each method's own fastest at each temperature. A star marks what is bound to the surface, and ·H a molecule or ligand that has taken up a hydrogen.", "rates": {"about": "Rates are by transition-state theory, from each named method's energies on r²SCAN+rVV10's structures, with a value for each temperature. The spread is the range of the methods' logarithms. rev-vdW-DF2 and optB88-vdW are close kin, so their agreement shows little. Gases are ideal, with their translation, rigid rotation, symmetry number and spin. Calculated vibrations are r²SCAN+rVV10's harmonic ones, of the whole molecule and of the surface's light atoms that it engages. A small imaginary one counts as real, and any under 50 cm⁻¹ is raised to that. Every site is taken to cover 0.2 nm², to match the calculated one, to ignore its neighbours and to trap each molecule that strikes it while it's empty. Desorption follows from that by detailed balance. “At once” marks a constant over kT/h, about 10¹³ s⁻¹, where this theory fails and no spread is given. A reaction's rate is how fast an unreacted site is converted for good, if that were its only reaction. A product can fall back until its by-product leaves, or until a further step uses it up, which is assumed to take a second. Only the time that a site spends unreacted is counted, so a rate can exceed that step's. The rate includes the wait for a molecule, so it can't exceed the collisions, and methods that all reach that limit may still differ on the barrier. Tunnelling, other conformers and a weakly bound molecule's free gliding are left out, so the spread isn't the whole error. These are single steps on an ideal face, and not rates of growth.", "celsius": [150, 250, 350], "pressures_Pa": {"precursor": 10}}, "surfaces": {"W(110)": {"is": "bare W(110)", "work_function_eV": {"r²SCAN+rVV10": 4.99}}, "SiO₂": {"is": "amorphous SiO₂ with 4.1 OH per nm²", "note": "This is one patch of 1.5 nm² of one glass, whose sites differ from each other and from other patches'. It has strained small rings, and hollows about 5 Å deep.", "its_form_here": "These are the values of another form of the surface, 0.02 eV below the prepared one in r²SCAN+rVV10, to which it relaxed once a molecule was taken off.", "slab's_band_edges_from_the_vacuum_eV": {"r²SCAN+rVV10": {"highest_filled": -7.92, "lowest_empty": -1.74}, "HSE06-D3(BJ)": {"highest_filled": -8.86, "lowest_empty": -1.55}}}}, "precursor_on_the_clean_surfaces": {"W(110)": {"cell": "1.13 nm², 64 atoms before the gas, 3×3 k-points and 510 eV", "whole_molecule": {"held_by": "4 bonds between its Hf and the face's W and 8 bonds between its I and the face's W", "shortest_distances_Å": {"its Hf to the face's W": 2.75, "its I to the face's W": 2.88}, "its_most_stretched_bond": "Hf–I, by 20%", "bader_charge_of_the_bound_molecule_e": -0.61, "binding_energy_eV": {"r²SCAN+rVV10": -5.53, "rev-vdW-DF2": -4.93, "optB88-vdW": -4.64, "spread": "0.89 eV (16%)"}, "vibrations": "calculated", "desorption": {"log10_prefactor_per_second_at_250_C": 18.0, "log10_rate_constant_per_second": {"r²SCAN+rVV10": [-46.6, -34.3, -25.9], "rev-vdW-DF2": [-39.4, -28.4, -21.0], "optB88-vdW": [-36.0, -25.7, -18.7], "spread": [10.6, 8.6, 7.2]}}}, "fastest_reaction_by_r²SCAN+rVV10_at_250_C": {"equation": "HfI₄ → HfI₃* + I*", "doubts": ["Some of these results are doubtful; see the notes after them."], "sort": "scission of its Hf–I bond", "lengths_at_its_top_Å": {"Hf–I, parting": 4.06}, "bader_charge_of_the_gas's_atoms_at_its_end_e": -0.66, "barrier_eV": {"r²SCAN+rVV10": 0.34, "rev-vdW-DF2": 0.22, "optB88-vdW": 0.17, "spread": "0.17 eV (50%)"}, "top_eV": {"r²SCAN+rVV10": -5.19, "rev-vdW-DF2": -4.7, "optB88-vdW": -4.47, "spread": "0.72 eV (14%)"}, "reaction_energy_eV": {"r²SCAN+rVV10": -5.5, "rev-vdW-DF2": -4.94, "optB88-vdW": -4.68, "spread": "0.82 eV (15%)"}, "vibrations": "calculated", "log10_prefactor_per_second_at_250_C": 12.3, "notes_on_the_results": {"doubts": ["By r²SCAN+rVV10 at 250 °C its product mostly falls back, so its rate rests on the assumed further step, and would be higher if that is quicker, as when its parts move apart on the metal or one of them desorbs."]}}, "log10_rate_of_the_fastest_reaction_per_site_per_second": {"r²SCAN+rVV10": [-0.4, -0.3, -0.3], "rev-vdW-DF2": [0.2, 0.1, 0.1], "optB88-vdW": [0.4, 0.3, 0.3], "spread": [0.8, 0.6, 0.6]}}, "SiO₂": {"cell": "1.45 nm², 101 atoms before the gas, 1×1 k-points and 540 eV", "whole_molecule": {"held_by": "2 bonds between its Hf and the face's O and 1 hydrogen bond between its I and the face's H", "shortest_distances_Å": {"its Hf to the face's O": 2.27, "its I to the face's H": 2.64}, "its_most_stretched_bond": "Hf–I, by 6%", "bader_charge_of_the_bound_molecule_e": -0.02, "binding_energy_eV": {"r²SCAN+rVV10": -1.35, "rev-vdW-DF2": -1.09, "optB88-vdW": -1.35, "HSE06-D3(BJ)": -1.64, "ωB97M-V": -1.52, "spread": "0.55 eV (41%)"}, "vibrations": "calculated", "desorption": {"log10_prefactor_per_second_at_250_C": 18.6, "log10_rate_constant_per_second": {"r²SCAN+rVV10": [3.4, 6.3, 8.3], "rev-vdW-DF2": [6.5, 8.8, 10.4], "optB88-vdW": [3.4, 6.3, 8.3], "HSE06-D3(BJ)": [0.0, 3.5, 5.9], "ωB97M-V": [1.4, 4.7, 6.9], "spread": [6.5, 5.3, 4.5]}}}, "fastest_reaction_by_r²SCAN+rVV10_at_250_C": {"equation": "O–H* + HfI₄ → O–HfI₃* + HI", "sort": "exchange of its I with the face's O–H", "lengths_at_its_top_Å": {"O–H, parting": 1.35, "H–I, forming": 1.8, "Hf–O, forming": 2.02}, "barrier_eV": {"r²SCAN+rVV10": 0.54, "rev-vdW-DF2": 0.51, "optB88-vdW": 0.49, "HSE06-D3(BJ)": 0.7, "ωB97M-V": 0.7, "spread": "0.21 eV (39%)"}, "top_eV": {"r²SCAN+rVV10": -0.81, "rev-vdW-DF2": -0.58, "optB88-vdW": -0.86, "HSE06-D3(BJ)": -0.94, "ωB97M-V": -0.83, "spread": "0.36 eV (44%)"}, "reaction_energy_with_the_by_product_in_the_gas_eV": {"r²SCAN+rVV10": -0.58, "rev-vdW-DF2": -0.41, "optB88-vdW": -0.64, "HSE06-D3(BJ)": -0.67, "ωB97M-V": -0.8, "spread": "0.39 eV (67%)"}, "the_same_with_the_product_settled_to_a_lower_form_which_the_rates_do_not_use_eV": {"r²SCAN+rVV10": -0.7, "rev-vdW-DF2": -0.58, "optB88-vdW": -0.75, "HSE06-D3(BJ)": -0.79, "ωB97M-V": -0.87, "spread": "0.29 eV (41%)"}, "desorption_barrier_of_the_by_product_eV": {"r²SCAN+rVV10": 0.32, "rev-vdW-DF2": 0.29, "optB88-vdW": 0.37, "HSE06-D3(BJ)": 0.41, "ωB97M-V": 0.3, "spread": "0.12 eV (38%)"}, "vibrations": "calculated", "log10_prefactor_per_second_at_250_C": 13.8}, "log10_rate_of_the_fastest_reaction_per_site_per_second": {"r²SCAN+rVV10": [4.0, 3.9, 3.9], "rev-vdW-DF2": [4.0, 3.9, 3.7], "optB88-vdW": [4.0, 3.9, 3.9], "HSE06-D3(BJ)": [4.0, 3.9, 3.9], "ωB97M-V": [4.0, 3.9, 3.9], "spread": [0.0, 0.0, 0.2]}}}, "comparison": {"about": "These are calculated steps on ideal slabs, and no forecast of whether or where a film grows, even where the methods agree. A rule that we built on such steps called 22 of 50 published cases of selective deposition rightly (44%), where always saying “no selectivity” gets 25. What follows comes from the same states as the rates above. The precursor's uptake is how often an empty site gains it for at least a second. Where the bound molecule stays that long, every collision is assumed to count, less any that a calculated saddle before that state turns back. Otherwise it's the collisions times the chance of its likeliest reaction that leaves its central atom there. It has a range where a product can fall back or carry that atom off, or where the whole molecule, if it ignored its neighbours, would fill most sites but leaves within a second, as the further step that uses that state up takes a second or no time. Where r²SCAN+rVV10 has a by-product leave within that second, its calculated exit is the further step, and gives no range.", "log10_of_the_precursor's_uptake_on_W(110)_over_that_on_SiO₂": {"r²SCAN+rVV10": [0.0, 0.0, 0.0], "rev-vdW-DF2": [0.0, 0.0, 0.2], "optB88-vdW": [0.0, 0.0, 0.0], "spread": [0.0, 0.0, 0.2]}, "at_250_C": "By r²SCAN+rVV10, on W(110) the precursor binds by 5.5 eV and stays, and is assumed to be taken up at every collision, which is an upper limit, as any barrier on its way in is left out. On SiO₂ the precursor is taken up by reacting (O–H* + HfI₄ → O–HfI₃* + HI), at about 10^4 s⁻¹. Its calculated uptake is within tenfold on the two by all 3 methods. It's over 1 s⁻¹ on both by all 3 methods."}, "run_times": {"about": "Measured hours of all the calculations that this pair draws on, most of which other records share. A card is a GPU.", "programs": ["dft", "dft", "PET-MAD-S 1.6.0", "simple-dftd3 1.7"], "r²SCAN+rVV10": {"core_hours": 95.16}, "rev-vdW-DF2": {"core_hours": 9.82}, "optB88-vdW": {"core_hours": 9.79}, "HSE06-D3(BJ)": {"core_hours": 0.84, "card_hours": 0.03}, "ωB97M-V": {"core_hours": 6.67, "card_hours": 0.06}, "searches, and other runs": {"core_hours": 41.4, "card_hours": 0.03}}}